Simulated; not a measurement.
{"formula": "Ba4CeV3O12", "space_group": "Im-3m", "property": "refractive index and optical absorption", "method": {"name": "r²SCAN+U by independent particles, moved to HSE06's gap, without excitons, local fields, phonons or spin–orbit coupling", "program": "dft", "known_error": "We have no test on magnets, and in our tests on 54 other crystals with direct gaps over 1.2 eV, it missed the refractive index measured below the gap by 3% on average."}, "notes": ["HSE06 can hold up moments and open a false gap in a compound that is really a metal, as many with one d electron or a mixed valence are.", "The onsets share the error of HSE06's gap. In our tests on seven magnetic oxides of Ti or V, HSE06's gap was 0.9 to 2.2 eV wider than the measured one.", "Coordinates of k are in the reciprocal axes of the conventional cell.", "The remaining notes are on the crystal's structure and ground state.", "r²SCAN+U can choose the wrong magnetic order, or give one to a crystal that really has none.", "A U can give moments to a compound with one d electron that really has none, as it does the metal SrVO₃, and VO₂, whose ions really pair."], "caution": "Some of these results are doubtful; see the notes after them.", "structure": {"cell": {"a": 8.139}, "sites": [["Ba", "8c", 0.25, 0.25, 0.25], ["Ce", "2a", 0, 0, 0], ["V", "6b", 0, 0.5, 0.5], ["O", "12d", 0.25, 0, 0.5], ["O", "12e", 0.2695, 0, 0]], "relaxed_in": "r²SCAN+U (U = 1 eV on Ce and 1 eV on V)", "starting_structure": "a calculated one from the Alexandria database"}, "values": {"refractive_index_at_long_wavelengths": 2.46, "electronic_permittivity": 6.04, "refractive_index_at_589_nm": 2.85, "abbe_number": null, "onset_of_direct_absorption_at_1_per_μm_eV": 2.44, "onset_above_band_gap_eV": 0.09, "onset_of_direct_absorption_at_10_per_μm_eV": 2.45, "direct_absorption_at_589_nm_per_μm": 0, "efficiency_of_an_ideal_solar_cell_0.5_μm_thick_by_direct_absorption_percent": 13.1}, "ground_state": {"method": "r²SCAN+U", "program": "dft", "energy_above_hull_meV_per_atom": 111, "magnetic_order": "ferromagnetic"}, "notes_on_the_results": {"notes": ["Every transition is moved up by 1.56 eV, which makes the least direct gap 2.44 eV, as in HSE06. The band gap in HSE06 is 2.35 eV, and without phonons nothing is absorbed between the two. The calculated cell is nearly 4 copies of a smaller one, whose bands it folds together, so the least direct gap here may be an indirect gap of that smaller cell.", "The transition across r²SCAN+U's least direct gap, at a point near k = (0.5, 0.5, 0.42) in this cell's folded zone, is weak: its Kane energy 2|p|²/m is 0.21 eV, as a mean over polarisations. Several states lie at each end, and the Kane energy is summed over those at one end. The first transition at that point whose mean Kane energy is 1 eV or more lies 2.60 eV higher. But absorption is strong just above that gap, so the transition across the least direct gap doesn't describe the edge.", "Up to 9 eV, the mean ε₂, smoothed by 0.1 eV, has 5 peaks, of which the lowest in energy and the most prominent are 9.3 at 2.7 eV, 4.5 at 5.0 eV, 5.7 at 6.4 eV and 4.0 at 8.0 eV.", "The index rises by 0.8421 from 656 to 486 nm, for an Abbe number of 2.2, which doesn't count, since the crystal absorbs at or near those wavelengths.", "Sunlight (AM1.5G) offers 8.2 mA/cm² above the band gap of 2.35 eV, of which a film 500 nm thick on a mirror, with no reflection at its front, absorbs 7.0 by direct transitions. With only the radiative loss of a perfect absorber with that gap, a film's efficiency would be 13.1%. That is as uncertain as the absorption near the edge.", "The shift exceeds the gap that it corrects, so the strength of the absorption near the edge is uncertain. Where that absorption is strong, the index is uncertain too, even at long wavelengths. In a magnet one shift for all transitions is crude, and those within an ion's own shell, which colour many such crystals, are missing. r²SCAN+U misplaces the f levels of Ce, so the transitions from or to them are unreliable."]}, "run_times": {"this_property": ["HSE06 single point with band energies (20 atoms, 3×3×3 k-mesh, bands at 4 k-points, spin-polarised): 2.4 min on 16 vCPUs (Intel Xeon).", "r²SCAN+U single point with independent-particle optics, 2 runs (20 atoms, 256 k-points, spin-polarised): 32 s (1 k-point for the optics, 73 empty bands) and 10 min (106 empty bands, k·p interpolation between the k-points) on 16 vCPUs (Intel Xeon).", "Together these used 3.5 vCPU-hours."]}}